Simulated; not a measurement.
{"formula": "NiSc2TiO6", "space_group": "R3", "property": "orbital make-up of the electronic states", "method": {"name": "r²SCAN+U (U = 2.4 eV on Ni and 1.4 eV on Ti), with Löwdin's projections of the states", "program": "our DFT code", "known_error": "In our tests on eleven compounds of Cr to Ni, VASP's U, which acts on other orbitals than our DFT code's, gave the d states 1 to 9 points more of the valence edge, in one made the lowest empty state another band's, and moved the d states' centre up by up to 0.4 eV and the anion's p down by up to 0.6 in the five where those were compared, while another choice of orbitals often changes a share by 10 to 60% of itself."}, "notes": ["Our DFT code projects the states on free atoms' orbitals, made orthogonal by Löwdin's method, and our own script averages over energy, so counts and shares are approximate.", "A shell's centre is the mean energy of the middle 80% of its filled states, over all its element's atoms, and its marks are the means around their 10% and 90% points. Its count includes its share of the bonds, so a formally empty shell has one too.", "What a shell has below the lowest energy that is counted, as in the 2s bands of N, O and F, is left out, so its count can be short.", "Energies are from the valence-band top, and states are counted down to −12 eV. A shell may have gaps between its marks, so its centre is a mean and needn't be a level. Weight in a distant band can pull a mark far out, and the centre too.", "The U lowers the filled states of the shell that it acts on and raises the empty ones, so these figures depend on its size.", "The shares of the highest filled and the lowest empty state are means over any states that are degenerate with them. Those within 0.3 eV can differ, since a flatter band nearby can outweigh that state.", "The rest of the states lies in shells that aren't named, such as most elements' outer s, or in no orbital, as between the atoms. Most metals' empty p shells aren't projected on, so their neighbours' counts and shares take in part of that weight.", "The d shell of Sc is wide enough to take in part of the neighbours' states, so its weight in the filled states can be too high.", "The remaining notes are on the crystal's structure and ground state.", "In our tests on oxides of divalent Mn or Ni, the gap in r²SCAN with a U was mostly too narrow, by up to 1.8 eV.", "r²SCAN+U can choose the wrong magnetic order, or give one to a crystal that really has none."], "values": {"filled_shells": {"Ni 3d": {"electrons_per_atom": 8.2, "centre_eV": -2.35, "lower_mark_eV": -4.7, "upper_mark_eV": -0.4}, "Sc 3d": {"electrons_per_atom": 1.2, "centre_eV": -2.79, "lower_mark_eV": -4.4, "upper_mark_eV": -0.9}, "Ti 3d": {"electrons_per_atom": 1.9, "centre_eV": -3.12, "lower_mark_eV": -4.5, "upper_mark_eV": -1.3}, "O 2p": {"electrons_per_atom": 5.0, "centre_eV": -2.3, "lower_mark_eV": -4.3, "upper_mark_eV": -0.5}}, "shares_within_0.3_eV_of_the_valence_band_top_percent": {"O 2p": 73, "Ni 3d": 19, "Sc 3d": 3, "Ti 3d": 2, "the rest": 3}, "shares_within_0.3_eV_of_the_conduction_band_bottom_percent": {"Ti 3d": 64, "Ni 3d": 14, "Sc 3d": 10, "O 2p": 9, "the rest": 3}, "shares_of_the_highest_filled_state_percent": {"O 2p": 74, "Ni 3d": 20, "Sc 3d": 2, "Ti 3d": 2, "the rest": 2}, "shares_of_the_lowest_empty_state_percent": {"Ti 3d": 62, "Ni 3d": 18, "Sc 3d": 10, "O 2p": 7, "the rest": 3}}, "structure": {"cell": {"a": 5.196, "c": 13.939}, "sites": [["Ni", "3a", 0, 0, 0], ["Sc", "3a", 0, 0, 0.2104], ["Sc", "3a", 0, 0, 0.7069], ["Ti", "3a", 0, 0, 0.4992], ["O", "9b", 0.0084, 0.371, 0.7697], ["O", "9b", 0.0099, 0.7124, 0.599]], "relaxed_in": "r²SCAN+U (U = 2.4 eV on Ni and 1.4 eV on Ti)", "starting_structure": "a calculated one from the Alexandria database"}, "ground_state": {"method": "r²SCAN+U", "program": "our DFT code", "energy_above_hull_meV_per_atom": 24, "magnetic_order": "antiferromagnetic"}, "run_times": {"this_property": ["Our DFT code, r²SCAN+U single point with density of states (20 atoms, 6×6×6 k-mesh, 13×13×13 k-mesh for the density of states, spin-polarised): 1.8 min on 16 vCPUs (AMD EPYC)."]}}